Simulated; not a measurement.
{"formula": "NbRu6Al5", "space_group": "Immm", "property": "electron–phonon coupling and superconductivity", "method": {"name": "Harmonic phonons and their coupling to the electrons by linear response in r²SCAN, without spin–orbit coupling, and then the isotropic Eliashberg equations, with an assumed μ* of 0.13, the conventional value (arXiv:cond-mat/9604124), which we take at the phonons' root mean square energy", "program": "dft", "known_error": "In our tests on 39 superconductors it gave 0.3 to 5.5 times the measured transition temperature, and typically 1.3 times, on 20 its λ was typically 1.5 times the value inferred from experiment, and a few metals that hardly superconduct, or don't, got transitions of up to 12 K."}, "notes": ["The mesh of phonons stands for a supercell 13 Å wide. The electrons' smearing of 0.4 eV, with which the phonons were calculated, can hide a weak charge-density wave. For the sums over the Fermi surface, the phonons and their coupling were interpolated onto a much denser mesh.", "A transition temperature of zero means that none was found down to 0.1 K."], "caution": "Some of these results are doubtful; see the notes after them.", "structure": {"cell": {"a": 4.27, "b": 6.033, "c": 12.765}, "sites": [["Nb", "2a", 0, 0, 0], ["Ru", "4h", 0, 0.2425, 0.5], ["Ru", "8l", 0, 0.2537, 0.1686], ["Al", "2d", 0.5, 0, 0.5], ["Al", "4i", 0, 0, 0.3318], ["Al", "4j", 0.5, 0, 0.1648]], "relaxed_in": "r²SCAN", "starting_structure": "a calculated one from the Alexandria database"}, "values": {"electron_phonon_coupling_lambda": 0.29, "lambda_by_the_element_that_moves": {"Nb": 0.03, "Ru": 0.2, "Al": 0.07}, "three_lowest_branches_share_of_lambda_percent": 16, "most_strongly_coupled_share_of_the_zone_that_gives_half_of_lambda_percent": 41, "superconducting_temperature_K": 0.0, "superconducting_temperature_at_other_mu_star_K": {"0.10": 0, "0.16": 0}, "superconducting_temperature_anisotropic_K": 0.0, "sommerfeld_coefficient_with_phonon_enhancement_mJ_per_K2_per_mol_of_formula_units": 24, "states_of_both_spins_at_fermi_level_per_eV_per_atom": 0.65, "plasma_energy_eV": 4.2, "root_mean_square_fermi_speed_1e6_m_per_s": 0.38, "coupling_weighted_logarithmic_mean_phonon_energy_meV": 22, "coupling_weighted_root_mean_square_phonon_energy_meV": 25, "lambda_times_mean_square_phonon_energy_meV2": 180, "phonon_energy_below_which_half_of_lambda_lies_meV": 21, "highest_phonon_energy_meV": 44}, "ground_state": {"method": "r²SCAN", "program": "dft", "energy_above_hull_meV_per_atom": 0, "magnetic_order": "none"}, "notes_on_the_results": {"notes": ["With an eighth of the points on the mesh for the Fermi surface, λ comes out within 1%. The full mesh's density of states is within 3% of the converged one. The phonons' own mesh wasn't refined. The phonons were calculated directly at none of the wavevectors that would double the primitive cell, so an instability there could be missed."]}, "run_times": {"this_property": ["r²SCAN single point, 2 runs (12 atoms): 7 s (72 k-points) and 11 s (540 k-points) on 4 vCPUs.", "r²SCAN relaxation (12 atoms, 240 k-points, 2 steps): 8 s on 4 vCPUs (AMD EPYC 9R45).", "r²SCAN DFPT electron–phonon coupling with its ground state, Boltzmann resistivity and Eliashberg equations (12 atoms, 243 k-points, 9-point q-mesh, 4,608-point fine k- and q-mesh): 58 min on 60 vCPUs (Intel Xeon).", "Together these used 58 vCPU-hours."]}}